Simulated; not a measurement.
{"formula": "Na6Fe2(CO3)4(SO4)", "space_group": "Fddd", "property": "band gap and magnetic moments under pressure", "method": {"name": "r²SCAN+U (U = 2.5 eV on Fe), from cells of slightly less and more volume with the shape and atoms relaxed, at 0 K", "program": "dft", "known_error": "In our tests of r²SCAN on nine mostly stiff crystals without moments, the gap's dE/d ln V was on average 1.0 eV from the measured one and its dE/dP 7 meV per GPa, though a soft crystal's error per GPa can be many times that, and those tests say nothing of a magnet's slopes."}, "notes": ["The remaining notes are on the crystal's structure and ground state.", "In our tests on oxides, the gap in r²SCAN with a U missed measured ones by 0.5 eV on average, and was about as often too wide as too narrow.", "r²SCAN+U can choose the wrong magnetic order, or give one to a crystal that really has none.", "With a U, an order of the d orbitals can distort a crystal far more than it really does."], "caution": "Some of these results are doubtful; see the notes after them.", "values": {"gap_slope_with_pressure_meV_per_GPa": -13.0, "gap_slope_with_log_volume_eV": 0.81, "least_direct_gap_slope_with_log_volume_eV": 0.81, "log_moment_slope_with_log_volume": 0.01, "hydrostatic_bulk_modulus_GPa": 62.1}, "structure": {"origin_choice": 2, "cell": {"a": 13.797, "b": 13.896, "c": 13.998}, "sites": [["Na", "16e", 0.4087, 0.125, 0.125], ["Na", "16f", 0.125, 0.4093, 0.125], ["Na", "16g", 0.125, 0.125, 0.4106], ["Fe", "16c", 0, 0, 0], ["C", "32h", 0.0309, 0.0302, 0.221], ["S", "8b", 0.125, 0.125, 0.625], ["O", "32h", 0.0188, 0.0991, 0.2811], ["O", "32h", 0.0292, 0.2679, 0.4022], ["O", "32h", 0.0628, 0.0633, 0.5637], ["O", "32h", 0.1022, 0.2792, 0.018]], "relaxed_in": "r²SCAN+U (U = 2.5 eV on Fe)", "starting_structure": "a calculated one from the Materials Project"}, "ground_state": {"method": "r²SCAN+U", "program": "dft", "energy_above_hull_meV_per_atom": 0, "band_gap_eV": 3.39, "magnetic_order": "antiferromagnetic"}, "notes_on_the_results": {"notes": ["With 2% less and more volume (steps of 0.02 in ln V), and the shape and atoms relaxed, in the same magnetic order, the pressure changes by +1.30 and −1.18 GPa, which is a bulk modulus of 62.1 GPa. Each 1% of volume changes a by 0.29%, b by 0.36% and c by 0.35%.", "The r²SCAN+U gap changes by −16 meV when squeezed and by +16 meV when stretched, so dE/d ln V is 0.81 eV and dE/dP is −13.0 meV per GPa.", "The gap stays direct, so the least direct gap has nearly the same slope.", "The integral of the spin density's size, which is 0.27 μB per atom, changes by −0.01% when squeezed and by +0.02% when stretched, so d ln m/d ln V is 0.01.", "A slope of under 1 eV in the volume is within the method's error, so even its sign is unsure.", "The remaining notes are on the crystal's structure and ground state.", "The crystal's relaxation began in space group Fd-3 with 58 atoms in the primitive cell, and didn't keep that symmetry."]}, "run_times": {"this_property": ["r²SCAN+U relaxation in a fixed cell, 6 runs (58 atoms, 4×4×4 k-mesh, spin-polarised): from 2.5 min (4 steps) to 5.5 min (6 steps) on 16 vCPUs (AMD EPYC), summing to 23 min.", "r²SCAN+U single point with band energies, 3 runs (58 atoms, 4×4×4 k-mesh, bands at 46 k-points, spin-polarised): 99 s to 2.5 min each on 16 vCPUs (AMD EPYC), summing to 5.8 min.", "Together these used 7.8 vCPU-hours."]}}